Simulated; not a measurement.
{"formula": "HgSnS", "space_group": "P2_1/m", "property": "surface energy and work function", "of": {"face": "(0 0 1)", "termination": "Hg, with S at 1.04 Å beneath it as cut"}, "method": {"name": "r²SCAN+rVV10 on a slab", "program": "dft", "known_error": "In our r²SCAN tests, work functions were 0.2 eV too low on average and up to 0.7 (37 faces of 16 crystals), and five elements' mean surface energies within 21% of measurement; compounds' are untested."}, "notes": ["The surface stress is rough: in our test on one face of a metal, it went from 0.8 to 1.9 N/m with the mesh and the thickness.", "The cut breaks 8.1 Hg–Hg (3.05 Å) and 8.1 Hg–S (3.16 Å) bonds per nm², for the two new faces together.", "The slab is bare and stoichiometric. A learned potential (PET-OMat) chose its cut and starting positions, from which r²SCAN+rVV10 relaxed it. A reconstruction may have been missed, and no other thickness was tried.", "The values leave out spin–orbit coupling."], "caution": "Some of these results are doubtful; see the notes after them.", "values": {"surface_energy_J_per_m2": 0.27, "work_function_eV": null, "tensile_surface_stress_averaged_over_directions_N_per_m": 0.3, "outer_atoms_move_out_from_slab_middle_A": {"Hg": 0.11}}, "structure": {"cell": {"a": 6.29, "b": 3.923, "c": 7.184, "beta": 112.18}, "sites": [["Hg", "2e", 0.072, 0.25, 0.3725], ["Sn", "2e", 0.2454, 0.25, 0.005], ["S", "2e", 0.5005, 0.25, 0.7837]], "relaxed_in": "r²SCAN+rVV10", "starting_structure": "a calculated one from the Alexandria database", "slab": {"atoms": 12, "thickness_A": 13.3, "surface_cell": {"a": 3.92, "b": 6.29, "gamma": 90.0}}}, "ground_state": {"method": "r²SCAN+rVV10", "program": "dft", "energy_above_hull_meV_per_atom": 92, "magnetic_order": "none"}, "notes_on_the_results": {"notes": ["The crystal has next to no gap, but the slab has one of 0.80 eV, and its Fermi level is taken at the middle of that. So its levels are unreliable, and aren't given as values.", "The atoms of so soft a crystal can stay where the learned potential left them, with forces under the limit, so the outer atoms' moves are unsure.", "The remaining notes are on the crystal's structure and ground state.", "The ground state's bands, in r²SCAN+rVV10, touch or overlap only slightly, and that functional can close a real gap."]}, "run_times": {"this_property": ["The learned potential PET-OMat, first guess at the structure, which DFT may not use (6 atoms): 6 s on 4 vCPUs (Intel Xeon).", "The learned potential PET-OMat, screening and relaxations of candidate slabs, 3 runs (at most 128 atoms): from 30 s (1 face) to 97 s (12 faces) on 16 vCPUs, summing to 2.7 min.", "r²SCAN+rVV10 relaxation in a fixed cell, 5 runs (cell with vacuum): from 26 s (12 atoms, 60 k-points, 7 steps) to 98 s (36 atoms, 30 k-points, 6 steps) on 16 vCPUs (AMD EPYC), summing to 3.9 min.", "r²SCAN+rVV10 single point, 9 runs: from 15 s (6 atoms, 1,344 k-points) to 97 s (36 atoms, 56 k-points, cell with vacuum) on 16 vCPUs (AMD EPYC), summing to 4.9 min.", "r²SCAN+rVV10 single point with band energies, 5 runs (cell with vacuum): from 20 s (12 atoms, 126 k-points, bands at 26 k-points) to 1.9 min (36 atoms, 56 k-points, bands at 21 k-points) on 16 vCPUs (AMD EPYC), summing to 4.2 min.", "Together these used 4.2 vCPU-hours.", "These runs were for 5 cuts of its faces together."]}}